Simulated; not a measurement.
{"formula": "SbAs3Se6", "space_group": "P2_1/m", "property": "point defect", "of": {"defect": "F on Se's site", "site": ["Se", "2e", 0.984, 0.25, 0.6312]}, "method": {"name": "HSE06 supercell at one k-point, with the atoms held where r²SCAN+rVV10 left them after a search in PBEsol, and corrected for its size", "program": "VASP 6.6.1, with our DFT code for the band gap and the permittivities, and pydefect 0.10.1 for the correction", "known_error": "Twenty donors' levels were 0.13 eV from measured ones on average, but the eight deeper than 0.1 eV were 0.3 off and the worst 1.2."}, "notes": ["Only the nearest neighbours are listed, so longer bonds may be left out.", "The remaining notes are on the crystal's structure and ground state.", "Without spin–orbit coupling, a narrow gap in r²SCAN+rVV10 of a compound of Sb, Te, Hg or Tl can be too wide as well as too narrow."], "structure": {"cell": {"a": 11.642, "b": 3.809, "c": 12.126, "beta": 107.32}, "sites": [["Sb", "2e", 0.1679, 0.25, 0.4781], ["As", "2e", 0.3645, 0.25, 0.947], ["As", "2e", 0.5882, 0.25, 0.6299], ["As", "2e", 0.9143, 0.25, 0.1488], ["Se", "2e", 0.14, 0.25, 0.9928], ["Se", "2e", 0.2532, 0.25, 0.2959], ["Se", "2e", 0.5602, 0.25, 0.8944], ["Se", "2e", 0.6041, 0.25, 0.437], ["Se", "2e", 0.7385, 0.25, 0.2149], ["Se", "2e", 0.984, 0.25, 0.6312]], "relaxed_in": "r²SCAN+rVV10", "starting_structure": "a calculated one from the Alexandria database"}, "values": {"host_band_gap_eV": 0.94, "stable_charges": [1, -1], "transition_levels": [{"charges": "+1/-1", "above_valence_band_eV": 0.78, "below_conduction_band_eV": 0.16}]}, "ground_state": {"method": "r²SCAN+rVV10", "program": "our DFT code", "energy_above_hull_meV_per_atom": 27, "magnetic_order": "none"}, "notes_on_the_results": {"notes": ["Charges from +1 to −1 were calculated, in a supercell of 60 atoms whose images lie 11.4 Å apart. There, at one mean-value k-point, away from Γ, VASP relaxed eleven defect structures with PBEsol, and then, with r²SCAN+rVV10, the best at each charge that the defect held. A relaxation stops, often at its first step in the second functional, once it is predicted to gain under 4 meV more in the first or 8 meV in the second, and that gain is counted. One that runs out of steps may have up to 50 meV left. The size correction (after Kumagai and Oba) uses a static permittivity of 16 to 118 by axis. Of three sites it is on the one that is lowest at a charge of +1, by 0.09 and 0.14 eV in PBEsol. Its other charges were started only there, and on another site its levels may differ. Of the six sites that Se has, only three were calculated.", "VASP then ran HSE06 on three of the defect's structures and on the perfect cell, with the atoms held. Those are the states that were stable in r²SCAN or might become so, and the hybrid hasn't tested any other charge. The valence-band top is the perfect cell's highest level, moved by r²SCAN's step from its k-point to the true top, and the gap of 0.9 eV is HSE06's by our DFT code. These values leave out spin–orbit coupling, which narrows the ground state's gap by 0.02 eV.", "As the Fermi level rises through the gap, the defect's charge goes from +1 to −1. (+1/−1) lies 0.78 eV above the valence-band top and 0.16 eV below the conduction-band bottom. It takes more than one electron at once (negative U), and there the charge 0 lies 0.16 eV higher by a hydrogen-like estimate.", "Counting from the valence-band top, the study from r²SCAN+rVV10's energies, in the same gap, has (+1/−1) at 0.67 eV.", "At a charge of +1, it has 2 Sb at 2.17 to 2.30 Å, where Se had 3 Sb at 2.67 to 3.22 Å and 2 As at 3.20 Å (of which 1 Sb is now 3.65 Å away and 2 As are now 3.84 to 3.93 Å away), and lies 1.0 Å off the site. At a charge of −1, it has 2 Sb at 2.00 to 3.24 Å and 1 As at 2.73 Å, where Se had 3 Sb at 2.67 to 3.22 Å and 2 As at 3.20 Å (of which 1 Sb is now 3.45 Å away and 1 As is now 3.48 Å away), and lies 0.8 Å off the site."]}, "run_times": {"this_property": ["Our DFT code, r²SCAN single point (20 atoms, 18 k-points): 13 s on 4 vCPUs (AMD EPYC).", "Our DFT code, r²SCAN single point (20 atoms, 72 k-points): 13 s on 16 vCPUs (AMD EPYC).", "Our DFT code, r²SCAN single point with band energies, 3 runs (20 atoms, 48 k-points): from 11 s (bands at 24 k-points) to 31 s (bands at 92 k-points) on 16 vCPUs (AMD EPYC), summing to 55 s.", "Our DFT code, r²SCAN single point with band energies (20 atoms, 42 k-points, bands at 4 k-points): 30 s on 4 vCPUs (AMD EPYC).", "Our DFT code, HSE06 single point with band energies (20 atoms, 36 k-points, bands at 5 k-points): 81 min on 32 vCPUs (AMD EPYC).", "Our DFT code, r²SCAN DFPT Γ-point phonons, permittivity and Born charges with their ground state (20 atoms, 72 k-points, further k-points of its own for the field's response): 9.3 min on 16 vCPUs (AMD EPYC).", "Our DFT code, r²SCAN DFPT Γ-point phonons with their ground state (20 atoms, 320 k-points): 11 min on 16 vCPUs (AMD EPYC).", "pydefect, finite-size charge corrections, 12 runs: 2 to 3 s each on 4 vCPUs, summing to 31 s.", "Its runs, timed or not, include those on the perfect crystal, and the semilocal search for the defect's structures."]}}